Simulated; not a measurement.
{"formula": "BiMo2F11", "space_group": "Ibam", "property": "refractive index and optical absorption", "method": {"name": "r²SCAN+U by independent particles, moved to HSE06's gap, without excitons, local fields, phonons or spin–orbit coupling", "program": "dft", "known_error": "We have no test on magnets, and in our tests on 54 other crystals with direct gaps over 1.2 eV, it missed the refractive index measured below the gap by 3% on average."}, "notes": ["In a magnet one shift for all transitions is crude, and those within an ion's own shell, which colour many such crystals, are missing. With Bi, spin–orbit coupling could lower the edge by anything from almost nothing to about 1.2 eV, and no value from this spectrum is corrected for that. If p, d or f levels of Bi form a band edge, spin–orbit coupling mixes them, which can brighten a weak or forbidden transition, though not one that parity forbids, and can shrink the spread between polarisations.", "Spin–orbit coupling, which is left out, may change the gap and this spectrum.", "The onsets share the error of HSE06's gap. In our one test on a magnet of a 4d or 5d metal HSE06's gap was about 2 eV wider than the measured one, and in 44 magnetic insulators of 3d metals it missed by 0.7 eV on average.", "The remaining notes are on the crystal's structure and ground state.", "The gap in r²SCAN+U may be too narrow, but a U on Mo or W can also open a gap in a crystal that is really a metal.", "r²SCAN+U can choose the wrong magnetic order, or give one to a crystal that really has none."], "caution": "Some of these results are doubtful; see the notes after them.", "values": {"refractive_index_at_long_wavelengths": 1.72, "electronic_permittivity": 2.96, "refractive_index_at_589_nm": 1.75, "refractive_index_at_589_nm_by_polarisation": {"along a": 1.75, "along b": 1.77, "along c": 1.75}, "birefringence_at_long_wavelengths": 0.019, "birefringence_at_589_nm": 0.021, "abbe_number": 27, "onset_of_direct_absorption_at_1_per_μm_eV": 3.72, "onset_above_band_gap_eV": 0.86, "onset_of_direct_absorption_at_10_per_μm_eV": 5.04, "direct_absorption_at_589_nm_per_μm": 0, "efficiency_of_an_ideal_solar_cell_0.5_μm_thick_by_direct_absorption_percent": 1.5}, "structure": {"cell": {"a": 7.585, "b": 9.803, "c": 10.862}, "sites": [["Bi", "4a", 0, 0, 0.25], ["Mo", "8j", 0.1376, 0.3201, 0], ["F", "4d", 0.5, 0, 0], ["F", "8j", 0.1319, 0.7189, 0], ["F", "16k", 0.0985, 0.19, 0.1387], ["F", "16k", 0.2391, 0.0703, 0.3716]], "relaxed_in": "r²SCAN+U (U = 2.7 eV on Mo)", "starting_structure": "a calculated one from the Alexandria database"}, "ground_state": {"method": "r²SCAN+U", "program": "dft", "energy_above_hull_meV_per_atom": 14, "magnetic_order": "antiferromagnetic"}, "notes_on_the_results": {"notes": ["Every transition is moved up by 0.29 eV, which makes the least direct gap 2.87 eV, as in HSE06. That is also its band gap.", "The transition across r²SCAN+U's least direct gap is forbidden or nearly so: its Kane energy 2|p|²/m is under 0.01 eV. The first transition at that point whose mean Kane energy is 1 eV or more lies 1.92 eV higher.", "Direct absorption that is under 1 per μm, but can still matter in a thick piece, begins at the least direct gap of 2.87 eV.", "Some polarisation reaches 1 per μm at 3.23 eV, but from 3.32 to 3.48 eV none does, and only at 3.82 eV do they all. By axis, it is first reached at 3.48 eV along a, 3.82 eV along b and 3.23 eV along c. In between, the strongest absorption falls back to 0.18 per μm, at 3.59 eV.", "Up to 10 eV, the mean ε₂, smoothed by 0.1 eV, has peaks of 3.4 at 7.5 eV and 3.6 at 9.2 eV.", "Sunlight (AM1.5G) offers 2.6 mA/cm² above the band gap of 2.87 eV, of which a film 500 nm thick on a mirror, with no reflection at its front, absorbs 0.7. With only the radiative loss of a perfect absorber with that gap, a film's efficiency would be 1.5%.", "A weaker band lies below the main absorption, and the onset at 1 per μm may be either's."]}, "run_times": {"this_property": ["HSE06 single point with band energies, 2 runs (56 atoms, 8 k-points, bands at 5 k-points, spin-polarised): 69 to 72 s each on 32 vCPUs.", "PBEsol+U single point, 2 runs (56 atoms, 4 k-points, spin-polarised): 18 to 21 s each on 4 vCPUs (Intel Xeon).", "PBEsol+U search for the lowest filling of the orbitals (56 atoms, 4 k-points, spin-polarised, light settings): 2.2 min on 16 vCPUs (AMD EPYC).", "r²SCAN+U single point with independent-particle optics (56 atoms, 48 k-points, 12-point k-mesh for the optics, 450 bands, k·p interpolation between the k-points, spin-polarised): 2.7 min on 16 vCPUs (AMD EPYC).", "r²SCAN+U single point with independent-particle optics (56 atoms, 48 k-points, 1 k-point for the optics, 128 empty bands, spin-polarised): 1.7 min on 16 vCPUs (AMD EPYC).", "Together these used 3.1 vCPU-hours."]}}